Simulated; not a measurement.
{"formula": "BaAuScS3", "space_group": "P2_1/m", "property": "Bader charges", "method": {"name": "r²SCAN, with Bader's analysis of the density", "program": "our DFT code", "known_error": "In our tests on over 100 crystals, our DFT code's and VASP's mean charges of an element differed by 0.01 e in the median, and by about 0.3 e at most, in perchlorates, where our DFT code's match a calculation with all the electrons."}, "notes": ["Sites are numbered by element in the order of the structure's list, and are given only where an element's atoms differ by 0.05 e or more.", "A Bader charge is not an oxidation state: in a salt it's usually smaller, and in an alloy it also counts how the atoms share the space.", "Our own script averages the atoms' charges, and gives any maximum of the density on a bond between two like atoms of a non-metal or metalloid to those atoms.", "The values leave out spin–orbit coupling.", "The remaining notes are on the crystal's structure and ground state.", "The ground state's two gaps alone don't show whether spin–orbit coupling has inverted the bands."], "caution": "The crystal's structure or ground state is in some doubt; see the notes after the results.", "structure": {"cell": {"a": 8.078, "b": 3.964, "c": 9.141, "beta": 107.84}, "sites": [["Ba", "2e", 0.2206, 0.25, 0.2515], ["Au", "2e", 0.1189, 0.25, 0.5879], ["Sc", "2e", 0.6764, 0.25, 0.1566], ["S", "2e", 0.1093, 0.25, 0.8617], ["S", "2e", 0.5473, 0.25, 0.863], ["S", "2e", 0.7112, 0.25, 0.4526]], "relaxed_in": "r²SCAN", "starting_structure": "a calculated one from the Open Quantum Materials Database"}, "values": {"mean_charges_e": {"Ba": 1.49, "Au": -0.01, "Sc": 1.87, "S": -1.12}, "charges_of_unlike_sites_e": {"S1": -1.18, "S2": -1.31, "S3": -0.86}, "mean_basin_volumes_Å3": {"Ba": 25.7, "Au": 20.9, "Sc": 10.3, "S": 27.5}}, "ground_state": {"method": "r²SCAN", "program": "our DFT code", "energy_above_hull_meV_per_atom": 102, "magnetic_order": "none"}, "notes_on_the_results": {"notes": ["The remaining notes are on the crystal's structure and ground state.", "In r²SCAN, a gap as narrow as this crystal's is often half the real one, or less."]}, "run_times": {"this_property": ["Our DFT code, r²SCAN single point with Bader charges (12 atoms, 144 k-points): 25 s on 4 vCPUs (AMD EPYC)."]}}